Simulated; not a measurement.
{"formula": "La2ScPd2", "space_group": "P4/mbm", "property": "relaxed structure and formation energy", "method": {"name": "r²SCAN", "program": "dft", "known_error": "On alloys and other crystals with few anions or none in our tests, it missed measured formation enthalpies by 0.05 eV per atom and volumes by 1.5% on average. Its competing phases and elements may have used any of our builds. Put on one zero, their energies agreed within 0.13 meV per atom in nine of ten, but about one magnetic run in fifty ended in another state."}, "notes": ["A learned potential took the relaxation's first steps, and DFT finished it. No distortion of lower symmetry was looked for, except any that an order of spins or orbitals brings, so the crystal may be unstable against one.", "The hull is built from a list of measured and predicted phases of these elements, in the same method. Most of those were relaxed by a learned potential and then loosely by DFT, which in a few left the potential's cell as it was.", "In our tests the cohesive energies of 22 transition metals missed by 0.4 eV per atom on average, and a compound carries its elements' errors in proportion.", "The states at the Fermi level are averaged over about 0.1 eV.", "The formation energy is relative to double hcp La, hcp Sc (ferromagnetic in r²SCAN, unlike the real metal; the moments lower that metal by about 40 meV per Sc atom) and fcc Pd (ferromagnetic in r²SCAN, unlike the real metal; the moments lower that metal by about 10 meV per Pd atom).", "Our list of phases has no other structure of this formula, so none was compared."], "caution": "Some of these results are doubtful; see the notes after them.", "values": {"formation_energy_eV_per_atom": -0.658, "energy_above_hull_meV_per_atom": 56, "cohesive_energy_eV_per_atom": 4.68, "band_gap_eV": 0.0, "states_at_fermi_level_per_eV_per_atom": 1.12, "unenhanced_sommerfeld_coefficient_mJ_per_K2_per_mol_of_atoms": 2.63, "density_g_per_cm3": 7.06, "volume_Å3_per_atom": 25.19, "magnetic_order": "none", "dimensions_of_bonding": 3, "is_polar": false, "nearest_neighbours_Å": {"Pd–Pd": 2.91, "La–Pd": 2.98, "Sc–Pd": 3.06}, "neighbours": {"La": "6 Pd (2 at 2.98 and 4 at 3.17 Å), 4 Sc at 3.55 Å and 1 La at 3.84 Å", "Sc": "4 Pd at 3.06 Å and 8 La at 3.55 Å [distorted cuboctahedron]", "Pd": "1 Pd at 2.91 Å, 6 La (2 at 2.98 and 4 at 3.17 Å) and 2 Sc at 3.06 Å"}, "lowest_mixture_of_other_formulas": [{"formula": "La7Pd3", "space_group": "P6_3mc", "share_of_atoms": 0.5, "formation_energy_eV_per_atom": -0.534, "structure_is_from": "the Materials Project"}, {"formula": "ScPd", "space_group": "Pm-3m", "share_of_atoms": 0.4, "formation_energy_eV_per_atom": -0.908, "structure_is_from": "the Materials Project"}, {"formula": "LaPd", "space_group": "Cmcm", "share_of_atoms": 0.1, "formation_energy_eV_per_atom": -0.844, "structure_is_from": "the Materials Project"}], "energy_above_that_mixture_meV_per_atom": 56}, "structure": {"cell": {"a": 7.818, "c": 4.122}, "sites": [["La", "4g", 0.1738, 0.6738, 0], ["Sc", "2b", 0, 0, 0.5], ["Pd", "4h", 0.3683, 0.8683, 0.5]], "relaxed_in": "r²SCAN", "before_relaxation": {"source": "a calculated one from the Alexandria database", "space_group": "P4/mbm", "cell": {"a": 7.814, "c": 4.151}, "sites": [["La", "4g", 0.1726, 0.6726, 0], ["Sc", "2b", 0, 0, 0.5], ["Pd", "4h", 0.367, 0.867, 0.5]]}}, "notes_on_the_results": {"notes": ["In a separate calculation of its elastic constants at 0 K, a strain lowered the structure's energy, so it came out mechanically unstable. These values are for it undistorted.", "No lower state came from starting with parallel or opposed spins. The first, coarse run had moments, which died in the relaxation."]}, "run_times": {"relaxation_and_ground_state": ["The learned potential PET-MAD, first guess at the structure, which DFT may not use (10 atoms): 11 s on 4 vCPUs (AMD EPYC).", "r²SCAN single point, 11 runs (10 atoms): from 10 s (160 k-points, light settings) to 30 s (160 k-points, spin-polarised, light settings) on 4 vCPUs (AMD EPYC), summing to 4.0 min.", "r²SCAN single point, 6 runs (spin-polarised, light settings): from 13 s (10 atoms, 160 k-points) to 28 s (20 atoms, 80 k-points) on 16 vCPUs (AMD EPYC), summing to 2.0 min.", "r²SCAN relaxation, 2 runs (10 atoms, 160 k-points, spin-polarised, 7 steps): 32 to 34 s each on 16 vCPUs (AMD EPYC).", "r²SCAN single point with band energies (10 atoms, 180 k-points, bands at 109 k-points): 12 s on 16 vCPUs (AMD EPYC).", "Together these used 70 vCPU-minutes."]}}